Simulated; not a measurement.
{"material": "amorphous Al₂Ba₂O₅ on Ge", "family": "amorphous insulators on silicon, germanium and other cubic channels", "design": {"channel": "Ge", "host": "Ba", "guest": "Al", "share": 0.5, "nitrogen": 0}, "what": "one cell of amorphous Al₂Ba₂O₅", "formula": "Al24Ba24O60", "method": "Quenched from the melt with the learned potential PET-MAD, which also gave the vibrations, and relaxed with its cell in r²SCAN (our DFT code). The gap with vibrations is from one snapshot, so its difference from the gap at rest is noisy. A gap is at Γ. It passes over one filled level for every 20 anions, and up to as many empty ones that are spread over fewer than ten atoms. Our DFT code is version 0.2.0, and VASP is version 6.6.1, in our patched build r10. PET-MAD gives forces in two ways, as the gradient of its energy and by a quicker direct prediction, which needn't agree with it. This cell was quenched with the gradient, and the glasses in the method's own check against measurements with the direct forces. The optical permittivity is from r²SCAN in VASP.", "check_against_measurements": {"summary": "This method failed its check, against internal photoemission from one group on 12 channels and photoemission from seven groups on silicon. Between channels, a change in the insulator's conduction edge over the channel's valence edge was 0.68 eV off (root mean square), where 0.5 was allowed and predicting no change gives 0.70. A change of insulator was 0.69 eV off for electrons, against 0.64, and 0.87 for holes, against 0.92. Without silica, both were about twice as far off as predicting no change. Against internal photoemission, the conduction edges of insulators other than silica lay 0.5 eV too low on silicon, on average, and 0.5 eV too high on germanium. Barriers for holes were 0.7 eV too high on average, and Al₂O₃'s and HfO₂'s on silicon 0.9 to 2.3 eV too high. Nine of the alloy channels weren't compared, SiGe among them. The channel's gap, which the barrier for electrons subtracts, is unchecked, as are the density, the permittivity and the bonds.", "properties": {}}, "caveats": ["By our own rule, a cell is partly crystallised if its cations' strongest Bragg peak is over half a perfect crystal's. Glassy ones have 0.15 to 0.4 of it, and some lie between.", "The hybrid's gaps of these glasses can miss those of real films by about 2 eV either way. Silica's is 9.9 eV against a measured 8.9 (Afanas'ev and Stesmans, 2000)."], "quench_ps": 13.8, "partly_crystallised": false, "density_g_cm3": 4.356, "optical_permittivity_zz": 3.017, "gap_ev": {"r2scan": 3.667, "hse06": 4.597, "dielectric_dependent_pbe0": 6.049, "dielectric_dependent_pbe0_with_vibrations": 5.733}, "cations": {"Al": {"anions_around": 4.0, "median_bond_angstrom": 1.768}, "Ba": {"anions_around": 5.917, "median_bond_angstrom": 2.749}}, "largest_force_left_ev_angstrom": 0.034, "structure_from_learned_potential": {"lattice_angstrom": [[12.341, 0.0, 0.0], [0.0, 12.341, 0.0], [0.0, 0.0, 12.341]], "sites_fractional": [["O", 0.6531, 0.6565, 0.0391], ["O", 0.3845, 0.535, 0.3894], ["O", 0.8252, 0.2215, 0.5341], ["Ba", 0.4728, 0.6635, 0.9017], ["O", 0.5012, 0.7619, 0.2752], ["O", 0.7696, 0.0892, 0.0435], ["Ba", 0.4886, 0.1532, 0.2212], ["Ba", 0.0212, 0.1194, 0.5925], ["Al", 0.1926, 0.868, 0.6051], ["O", 0.605, 0.2428, 0.0518], ["Al", 0.3154, 0.0335, 0.4339], ["O", 0.088, 0.6613, 0.1028], ["O", 0.3113, 0.6975, 0.0378], ["Ba", 0.6928, 0.591, 0.7301], ["Ba", 0.0833, 0.5955, 0.3246], ["O", 0.4406, 0.339, 0.4918], ["Al", 0.6707, 0.1508, 0.9623], ["Ba", 0.4009, 0.8701, 0.1253], ["O", 0.3517, 0.9248, 0.3423], ["O", 0.8142, 0.6932, 0.8701], ["Al", 0.7874, 0.0217, 0.3428], ["Al", 0.8389, 0.4901, 0.2885], ["Al", 0.701, 0.9753, 0.0927], ["Ba", 0.3711, 0.6616, 0.5728], ["O", 0.9297, 0.1753, 0.7655], ["O", 0.463, 0.865, 0.9065], ["Al", 0.1925, 0.6162, 0.0189], ["O", 0.3751, 0.0612, 0.9105], ["O", 0.715, 0.5203, 0.2168], ["O", 0.9949, 0.148, 0.1736], ["Al", 0.7588, 0.2507, 0.4144], ["O", 0.7273, 0.9575, 0.232], ["O", 0.5283, 0.4603, 0.0829], ["O", 0.8051, 0.1645, 0.3085], ["Ba", 0.8921, 0.4141, 0.571], ["O", 0.523, 0.852, 0.5005], ["Al", 0.0073, 0.7779, 0.1203], ["O", 0.9668, 0.3244, 0.9482], ["O", 0.8748, 0.7235, 0.0908], ["Al", 0.8879, 0.2887, 0.8358], ["O", 0.7562, 0.242, 0.8912], ["O", 0.5658, 0.3796, 0.8733], ["O", 0.7277, 0.8697, 0.0069], ["Ba", 0.7155, 0.116, 0.6758], ["Al", 0.5061, 0.2113, 0.4954], ["Al", 0.4622, 0.8467, 0.3763], ["Al", 0.1683, 0.2432, 0.4163], ["O", 0.5581, 0.0053, 0.0739], ["O", 0.7122, 0.5458, 0.5373], ["O", 0.21, 0.1119, 0.3817], ["Ba", 0.4473, 0.9761, 0.6854], ["O", 0.8657, 0.6035, 0.3749], ["Al", 0.5109, 0.3391, 0.0032], ["Ba", 0.9448, 0.5437, 0.9872], ["O", 0.4351, 0.108, 0.4319], ["O", 0.5276, 0.1828, 0.6318], ["Ba", 0.9895, 0.0831, 0.9741], ["Ba", 0.0829, 0.6341, 0.6818], ["O", 0.6021, 0.0721, 0.8666], ["O", 0.0578, 0.889, 0.0418], ["Ba", 0.8182, 0.2868, 0.1248], ["Ba", 0.7217, 0.7449, 0.2472], ["Al", 0.7676, 0.7378, 0.9955], ["Al", 0.7999, 0.6485, 0.4966], ["O", 0.8844, 0.6805, 0.6074], ["O", 0.2784, 0.8113, 0.7056], ["O", 0.934, 0.0183, 0.3661], ["O", 0.6858, 0.8957, 0.6605], ["O", 0.0255, 0.8037, 0.2602], ["Ba", 0.8615, 0.8457, 0.7489], ["O", 0.9468, 0.4566, 0.2038], ["Al", 0.1469, 0.4079, 0.5879], ["Ba", 0.2225, 0.8515, 0.8936], ["O", 0.0704, 0.4924, 0.5034], ["O", 0.7162, 0.9953, 0.46], ["Ba", 0.1397, 0.9844, 0.2226], ["O", 0.2802, 0.4615, 0.5801], ["O", 0.3217, 0.0751, 0.1314], ["O", 0.2162, 0.4833, 0.0677], ["Ba", 0.1268, 0.3176, 0.1671], ["Ba", 0.1699, 0.3654, 0.8862], ["O", 0.061, 0.9096, 0.6523], ["O", 0.7944, 0.3804, 0.3679], ["Al", 0.6666, 0.8768, 0.5218], ["O", 0.1476, 0.6212, 0.8843], ["Ba", 0.5922, 0.4639, 0.3982], ["O", 0.8064, 0.4039, 0.7825], ["O", 0.4861, 0.5734, 0.7172], ["O", 0.0818, 0.4209, 0.7127], ["O", 0.2436, 0.3506, 0.3566], ["O", 0.7387, 0.7708, 0.458], ["Al", 0.7064, 0.376, 0.8844], ["Al", 0.6591, 0.5223, 0.0856], ["Ba", 0.9756, 0.8327, 0.4541], ["Al", 0.9528, 0.1485, 0.3077], ["O", 0.1626, 0.2693, 0.5558], ["Al", 0.5021, 0.9983, 0.9368], ["O", 0.1757, 0.1797, 0.9831], ["Ba", 0.4355, 0.3654, 0.7058], ["O", 0.0324, 0.2419, 0.3739], ["O", 0.6175, 0.2448, 0.411], ["O", 0.3839, 0.2772, 0.0096], ["Ba", 0.3783, 0.5541, 0.1876], ["Al", 0.3122, 0.1473, 0.0066], ["O", 0.7439, 0.4493, 0.9988], ["Al", 0.3306, 0.4191, 0.4495], ["O", 0.1654, 0.7593, 0.5148], ["O", 0.2733, 0.9783, 0.5575]]}, "structure_after_r2scan": {"lattice_angstrom": [[12.074, -0.735, -0.276], [-0.735, 12.692, -0.23], [-0.276, -0.23, 12.252]], "sites_fractional": [["O", 0.6647, 0.6473, 0.0564], ["O", 0.3802, 0.513, 0.3748], ["O", 0.8259, 0.2363, 0.5436], ["Ba", 0.5025, 0.713, 0.8904], ["O", 0.4904, 0.7652, 0.2493], ["O", 0.7174, 0.0857, 0.0755], ["Ba", 0.4785, 0.1488, 0.2314], ["Ba", 0.9913, 0.1437, 0.6063], ["Al", 0.2087, 0.8267, 0.5827], ["O", 0.5673, 0.2394, 0.0519], ["Al", 0.351, 0.0234, 0.4409], ["O", 0.1242, 0.7252, 0.0315], ["O", 0.3442, 0.6821, 0.0153], ["Ba", 0.6944, 0.5674, 0.7391], ["Ba", 0.1195, 0.568, 0.3483], ["O", 0.4268, 0.3205, 0.4739], ["Al", 0.6413, 0.1519, 0.9789], ["Ba", 0.3274, 0.8411, 0.1421], ["O", 0.4111, 0.9573, 0.3303], ["O", 0.7704, 0.7278, 0.8703], ["Al", 0.7558, 0.0196, 0.3516], ["Al", 0.8435, 0.5032, 0.3062], ["Al", 0.6478, 0.9643, 0.1158], ["Ba", 0.4256, 0.6501, 0.5501], ["O", 0.9022, 0.1735, 0.7862], ["O", 0.4143, 0.8845, 0.8697], ["Al", 0.2064, 0.6224, 0.998], ["O", 0.3286, 0.0542, 0.9683], ["O", 0.7183, 0.5306, 0.2338], ["O", 0.9818, 0.1623, 0.1725], ["Al", 0.7612, 0.2528, 0.4183], ["O", 0.6398, 0.9575, 0.2691], ["O", 0.5279, 0.4483, 0.092], ["O", 0.8067, 0.1564, 0.325], ["Ba", 0.881, 0.4275, 0.5956], ["O", 0.5641, 0.8418, 0.466], ["Al", 0.0335, 0.8116, 0.0865], ["O", 0.9688, 0.3318, 0.9715], ["O", 0.8954, 0.7417, 0.0868], ["Al", 0.8819, 0.288, 0.8587], ["O", 0.7461, 0.2409, 0.9206], ["O", 0.5736, 0.3872, 0.8779], ["O", 0.7098, 0.8581, 0.0677], ["Ba", 0.6979, 0.1315, 0.683], ["Al", 0.5169, 0.2273, 0.5125], ["Al", 0.5198, 0.8774, 0.3359], ["Al", 0.1848, 0.1999, 0.4171], ["O", 0.5068, 0.9746, 0.0796], ["O", 0.6835, 0.5805, 0.524], ["O", 0.275, 0.1114, 0.3717], ["Ba", 0.4651, 0.9331, 0.672], ["O", 0.8788, 0.6176, 0.3933], ["Al", 0.4986, 0.3413, 0.9937], ["Ba", 0.9585, 0.546, 0.0193], ["O", 0.4607, 0.0946, 0.5231], ["O", 0.5814, 0.2781, 0.6356], ["Ba", 0.9475, 0.0813, 0.9746], ["Ba", 0.1114, 0.6147, 0.6701], ["O", 0.56, 0.076, 0.8778], ["O", 0.0466, 0.9204, 0.0003], ["Ba", 0.8237, 0.2918, 0.1463], ["Ba", 0.73, 0.7476, 0.2576], ["Al", 0.7672, 0.7487, 0.0101], ["Al", 0.8117, 0.6589, 0.5123], ["O", 0.8878, 0.6471, 0.637], ["O", 0.3062, 0.7708, 0.6667], ["O", 0.876, 0.9752, 0.2989], ["O", 0.6822, 0.8978, 0.6736], ["O", 0.0994, 0.8541, 0.2154], ["Ba", 0.8795, 0.8295, 0.7309], ["O", 0.9473, 0.4757, 0.2192], ["Al", 0.1414, 0.3779, 0.5727], ["Ba", 0.2001, 0.8679, 0.8595], ["O", 0.0588, 0.4578, 0.4984], ["O", 0.7448, 0.0064, 0.4891], ["Ba", 0.1601, 0.0515, 0.176], ["O", 0.2766, 0.4503, 0.5673], ["O", 0.3142, 0.2091, 0.1403], ["O", 0.1908, 0.5212, 0.0951], ["Ba", 0.1427, 0.3288, 0.1543], ["Ba", 0.1602, 0.3682, 0.8749], ["O", 0.0967, 0.8554, 0.6663], ["O", 0.797, 0.3823, 0.3709], ["Al", 0.6955, 0.8799, 0.5342], ["O", 0.1496, 0.5717, 0.8709], ["Ba", 0.5886, 0.448, 0.3876], ["O", 0.8148, 0.3967, 0.8067], ["O", 0.4935, 0.5787, 0.7235], ["O", 0.0663, 0.368, 0.6923], ["O", 0.2138, 0.3259, 0.3588], ["O", 0.7972, 0.7955, 0.4957], ["Al", 0.7107, 0.3728, 0.9032], ["Al", 0.6641, 0.5177, 0.097], ["Ba", 0.0213, 0.8579, 0.4029], ["Al", 0.9393, 0.1083, 0.2926], ["O", 0.1703, 0.2438, 0.5524], ["Al", 0.4537, 0.0004, 0.9463], ["O", 0.1493, 0.1828, 0.9788], ["Ba", 0.4275, 0.3724, 0.7125], ["O", 0.0527, 0.124, 0.3851], ["O", 0.6146, 0.2354, 0.4058], ["O", 0.3644, 0.2966, 0.9359], ["Ba", 0.4042, 0.573, 0.1777], ["Al", 0.2936, 0.1832, 0.9982], ["O", 0.7534, 0.447, 0.0229], ["Al", 0.3231, 0.4004, 0.4395], ["O", 0.1534, 0.728, 0.4826], ["O", 0.2748, 0.9389, 0.5247]]}, "run_times": ["r²SCAN and HSE06 on the channel's crystal in our DFT code (8 atoms): 44 s on 16 vCPUs (Intel Xeon).", "melt and quench of the insulator on the channel with PET-MAD, 10 runs (230 atoms): 974 to 2,464 s each on 16 vCPUs (AMD EPYC).", "r²SCAN relaxation of the stack in our DFT code, 10 runs (230 atoms): 240 to 545 s each on 16 vCPUs (AMD EPYC, Intel Xeon).", "melt, quench and vibrations of the glass with PET-MAD, on its energy's gradient, 6 runs (108 atoms): 2,000 to 3,455 s each on 4 vCPUs (AMD EPYC, Intel Xeon).", "r²SCAN relaxation of the glass in our DFT code, 6 runs (108 atoms): 243 to 555 s each on 16 vCPUs (AMD EPYC, Intel Xeon).", "levels of the glass in our DFT code, once with HSE06 and twice with dielectric-dependent PBE0, 6 runs (108 atoms): 201 to 757 s each on 16 vCPUs (AMD EPYC, Intel Xeon)."]}